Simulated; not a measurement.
{"formula": "SbSBr", "space_group": "Pnma", "property": "an insulator's gap by self-consistent GW, the same whatever the starting functional", "method": {"name": "QSGW, starting from the crystal as relaxed in r²SCAN+rVV10", "program": "VASP 6.6.1; our DFT code", "as_run": ["QSGW, by VASP on top of our DFT code's G₀W₀, on the structure that r²SCAN+rVV10 relaxed in our DFT code, without spin–orbit coupling or phonons. Starting from HSE06, the levels and orbitals are iterated in both G and the screening."], "by_quantity": ["band gap, least direct gap: QSGW"], "in_general": "Quasiparticle self-consistent GW iterates the levels and orbitals until they reproduce themselves, so it doesn't depend on the starting functional. Its screening lacks the attraction between electrons and holes and is too weak, so its gaps were 0.55 eV wider than measured ones on average over 154 crystals (Großmann and colleagues, 2025). Spin–orbit coupling and phonons, which both narrow gaps, are left out. Our DFT code calculates the first step and VASP the further cycles. Our own scripts extrapolate the first step in plane waves and k-points, add the cycles' change, corrected for their coarse mesh, and interpolate onto denser bands."}, "notes": ["QSGW, by VASP on top of our DFT code's G₀W₀, on the structure that r²SCAN+rVV10 relaxed in our DFT code, without spin–orbit coupling or phonons. Starting from HSE06, the levels and orbitals are iterated in both G and the screening."], "values": {"band_gap_by_QSGW_in_eV": 2.98, "least_direct_gap_by_QSGW_in_eV": 3.18}, "structure": {"cell": {"a": 8.332, "b": 3.948, "c": 9.774}, "sites": [["Sb", "4c", 0.1199, 0.25, 0.1331], ["S", "4c", 0.339, 0.25, 0.4531], ["Br", "4c", 0.0129, 0.25, 0.6762]], "relaxed_in": "r²SCAN+rVV10", "starting_structure": "a measured one from the Crystallography Open Database"}, "notes_on_the_results": {"notes": ["Band gap by QSGW: 2.98 eV, indirect, from a point near k = (0, 0.22, 0) to a point near k = (0.25, 0, 0.33). The least direct gap is 3.18 eV, at a point near k = (0.17, 0, 0.33). Here k is in the reciprocal axes of the conventional cell.", "Between the two edge states HSE06 gives a gap of 2.39 eV, one step of GW from it gives 2.80 and QSGW gives 2.98.", "Spin–orbit coupling narrows r²SCAN's gap by 0.09 eV, which isn't included."], "on_the_method": {"caveats": ["The numerical error is about ±0.15 eV, its largest part from interpolating between the mesh's k-points."], "uncertainty_of_the_calculation": {"band gap": "0.15 eV"}}}, "run_times": {"this_calculation": ["Our DFT code, G₀W₀@HSE06 quasiparticle energies with their ground state (12 atoms, 8 k-points, 786 bands, 100 eV screening cutoff): 1.9 min on 4 vCPUs (Intel Xeon).", "Our DFT code, G₀W₀@HSE06 quasiparticle energies with their ground state (12 atoms, 20 k-points, 786 bands, 100 eV screening cutoff): 53 s on 16 vCPUs (Intel Xeon).", "Our DFT code, G₀W₀@r²SCAN quasiparticle energies with their ground state, 3 runs (12 atoms, 2 k-points): from 27 s (786 bands, 100 eV screening cutoff) to 95 s (1,635 bands, 165 eV screening cutoff) on 4 vCPUs (Intel Xeon), summing to 2.9 min.", "Our DFT code, G₀W₀@r²SCAN quasiparticle energies with their ground state (12 atoms, 2 k-points, 3,148 bands, 260 eV screening cutoff): 49 s on 16 vCPUs (Intel Xeon).", "Our DFT code, r²SCAN+rVV10 single point with band energies, 2 runs (12 atoms, 36 k-points): 4 s (bands at 2 k-points) and 17 s (bands at 8 k-points) on 4 vCPUs.", "Our DFT code, r²SCAN single point, 2 runs (12 atoms): 10 s (36 k-points) and 26 s (126 k-points) on 4 vCPUs (Intel Xeon).", "Our DFT code, r²SCAN single point with band energies (12 atoms, 36 k-points, bands at 69 k-points): 9 s on 16 vCPUs (Intel Xeon).", "Our DFT code, r²SCAN single point with band energies, 3 runs (12 atoms, 36 k-points): from 14 s (bands at 7 k-points) to 26 s (bands at 33 k-points) on 4 vCPUs (Intel Xeon), summing to 55 s.", "Our DFT code, r²SCAN+SOC single point with band energies (12 atoms, 36 k-points, with a search for the band edges over many further k-points): 11 s on 16 vCPUs (Intel Xeon)."]}}